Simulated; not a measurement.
{"formula": "PdGaCrO6", "space_group": "P4_2nm", "property": "altermagnetism and spin splitting", "method": {"name": "r²SCAN", "program": "dft", "known_error": "Its classing of a given order agreed with a second analysis for all 137 antiferromagnets in our tests, and r²SCAN overstated the largest splitting by 40% in the one metal that we set against photoemission (Yang et al., arXiv:2405.12575)."}, "notes": ["A mean splitting is over a k-mesh with points where symmetry allows no splitting, which in our tests made it typically 5% too low, and can hide most of a small one.", "The remaining notes are on the crystal's structure and ground state.", "r²SCAN can choose the wrong magnetic order, or give one to a crystal that really has none."], "caution": "The crystal's structure or ground state is in some doubt; see the notes after the results.", "structure": {"cell": {"a": 4.47, "c": 8.937}, "sites": [["Pd", "2a", 0, 0, 0], ["Ga", "2a", 0, 0, 0.3323], ["Cr", "2a", 0, 0, 0.665], ["O", "4c", 0.1887, 0.1887, 0.5045], ["O", "4c", 0.1906, 0.1906, 0.8234], ["O", "4c", 0.2038, 0.2038, 0.1689]], "relaxed_in": "r²SCAN", "starting_structure": "a calculated one from the Alexandria database"}, "values": {"is_altermagnet": true, "largest_spin_moment_within_a_sphere_μB": 1.12, "wave_type": "d", "mean_splitting_in_the_top_1_eV_of_filled_states_eV": 0.034, "mean_splitting_in_the_bottom_1_eV_of_empty_states_eV": 0.037, "largest_splitting_in_those_filled_states_eV": 0.155, "is_clearly_below_other_sorts_of_order": true, "best_other_order_less_best_altermagnet_meV_per_magnetic_atom": 1.6}, "ground_state": {"method": "r²SCAN", "program": "dft", "energy_above_hull_meV_per_atom": 70, "magnetic_order": "antiferromagnetic"}, "notes_on_the_results": {"notes": ["In the calculated order, spins are parallel out to 4.47 Å, and opposed in all of the Cr–Cr pairs at 5.47 Å and in none at 6.32 Å. The real crystal's pattern can be another.", "It is an altermagnet, of d-wave type. No translation or inversion takes one spin's atoms to the other's, but a fourfold screw rotation does. So the two spins' bands are split, with a sign that changes across two surfaces through Γ. Of the orders that were searched, the best that isn't an altermagnet lies 1.7 meV per Cr higher. That compares the best order of each sort on the structure and k-points of the search's rougher runs, and so leaves out what each gains by relaxing. An order that alternates from cell to cell is no altermagnet. For each of the 5 distinct ways to double the cell, the one that is most like this order was also run, with no atom moved from this order's own relaxed structure. The lowest of those, which alternates across the (001) planes, lies 1.6 meV per Cr higher. The energy that is given for the best other order counts the lowest of the doubled cells too.", "The splittings leave out spin–orbit coupling, and are between each band and the same band of the other spin at its k-point. The largest splitting found in the top 1 eV of the filled states is 0.15 eV, between −0.52 and −0.37 eV from the valence top, at a point near k = (0.33, 0.17, 0). Bands are paired in order of energy, which understates a splitting where they cross. Here k is in the reciprocal axes of the conventional cell.", "The remaining notes are on the crystal's structure and ground state.", "Without a U, the gap in r²SCAN of a compound with moments on an open d shell can be several times too narrow."]}, "run_times": {"this_property": ["r²SCAN single point (18 atoms, 128 k-points, spin-polarised): 49 s on 4 vCPUs (AMD EPYC).", "r²SCAN single point, 5 runs (36 atoms, 64 k-points, spin-polarised): 17 to 28 s each on 16 vCPUs (AMD EPYC), summing to 2.1 min.", "Together these used 37 vCPU-minutes."]}}